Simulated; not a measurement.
{"formula": "C14H12Br2HgN2O4", "space_group": "C2/c", "property": "band gap", "method": {"name": "HSE06, without phonons or spin–orbit coupling, but for the values that name the coupling", "program": "dft", "known_error": "In our tests on crystals other than halides to which it gave 4 to 6 eV, HSE06 missed 14 measured band gaps by 0.4 eV on average, nearly always too narrow, and 28 edges of absorption by as much, either way."}, "notes": ["HSE06's band edges were sought on its k-mesh, at points where the ground state's bands lie at or near their edges, and where its own levels pointed to a narrower gap. So a place that symmetry doesn't fix is usually taken from those bands, and is only rough.", "The change that spin–orbit coupling makes to the gap is from HSE06 made self-consistent with it.", "Coordinates of k are in the reciprocal axes of the conventional cell."], "values": {"band_gap_eV": 4.35, "gap_type": "indirect", "valence_top_at": "zone-boundary point k = (1, 0, −0.5)", "conduction_bottom_at": "zone-boundary point k = (1, 0, 0)", "least_direct_gap_eV": 4.39, "least_direct_gap_at": "near k = (0.67, 0, 0.22)", "band_gap_with_spin_orbit_eV": 4.28, "gap_type_with_spin_orbit": "indirect, but nearly direct", "least_direct_gap_with_spin_orbit_eV": 4.29}, "structure": {"cell": {"a": 22.808, "b": 4.679, "c": 15.395, "beta": 104.53}, "sites": [["N", "8f", 0.072, 0.2194, 0.2065], ["H", "8f", 0.0234, 0.2018, 0.0744], ["H", "8f", 0.0883, 0.1772, 0.5324], ["H", "8f", 0.1255, 0.2166, 0.3361], ["H", "8f", 0.1757, 0.3683, 0.6531], ["H", "8f", 0.1994, 0.2435, 0.0494], ["H", "8f", 0.2169, 0.462, 0.486], ["Hg", "4e", 0, 0.5368, 0.25], ["C", "8f", 0.0619, 0.114, 0.1233], ["C", "8f", 0.0983, 0.0962, 0.6004], ["C", "8f", 0.1191, 0.1241, 0.2698], ["C", "8f", 0.1463, 0.2015, 0.6665], ["C", "8f", 0.1573, 0.0878, 0.7527], ["C", "8f", 0.2071, 0.2055, 0.8243], ["C", "8f", 0.2351, 0.352, 0.0264], ["O", "8f", 0.2195, 0.0402, 0.8984], ["O", "8f", 0.2331, 0.4268, 0.8178], ["Br", "8f", 0.0645, 0.3445, 0.9045]], "relaxed_in": "r²SCAN+rVV10", "starting_structure": "a measured one from the Crystallography Open Database"}, "ground_state": {"method": "r²SCAN+rVV10", "program": "dft", "energy_above_hull_meV_per_atom": 248, "band_gap_eV": 3.43, "band_gap_with_spin_orbit_eV": 3.38, "magnetic_order": "none"}, "notes_on_the_results": {"notes": ["At their nearest, the two edges' k-points lie 0.21 Å⁻¹ apart."]}, "run_times": {"this_property": ["HSE06 single point with band energies, 2 runs (70 atoms, 10 k-points): 34 s (bands at 4 k-points) and 47 s (bands at 7 k-points) on 32 vCPUs (AMD EPYC).", "HSE06+SOC single point with band energies (70 atoms, 10 k-points, bands at 4 k-points): 3.5 min on 32 vCPUs (AMD EPYC).", "Together these used 2.6 vCPU-hours."]}}